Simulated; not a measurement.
{"step": "CH3N* → CH3* + N*", "face": "Cu(111)", "about": "Part of a network of reactions for the thermal atomic layer deposition of Cu on itself. The slab was cut from the crystal at rev-vdW-DF2's lattice (a = 3.608 Å), and is 6.2 Å thick, with its lowest 50% of atoms held. In rev-vdW-DF2's tests of this slab with Cl, CO and an adatom, a finer k-mesh than the energies' moved an energy of adsorption by up to 0.02 eV (1.4%), a wider cell (where the site was the same) by 0.03 eV (2.2%), and more held layers by 0.04 eV (3.0%), where the percentages are of those energies' mean size.", "method": "Plane-wave PAW DFT in our DFT code. rev-vdW-DF2 made the structures and vibrations, from starts that learned potentials proposed, and r²SCAN+rVV10, optB88-vdW and RPBE are single points on those structures. optB88-vdW is close kin to rev-vdW-DF2, so their agreement shows little, and RPBE has no dispersion, so it binds large fragments too weakly. A star marks what is adsorbed. Each fragment is alone in its cell on a clean face, where a film that grows is crowded and rough. Energies are electronic, with no zero-point energy unless they say so. The slab is Cu64, with its lowest 32 atoms held, in a cell of 0.90 nm² by 22.5 Å, with a dipole correction. Its k-mesh is 2×2 shifted for structures and 4×4 shifted for energies, which are extrapolated from a Gaussian smearing of 0.2 eV. Each energy had a search for lower electronic states. rev-vdW-DF2's also tested for a magnet, and the other methods have spin only where it found one. Wavenumbers are with the slab held still, so by the reduced mass the stretch of a bond to one of its atoms is too low, by up to about half where that atom is much the lighter. Reactants and products are each at their lowest found, and apart, from runs that aren't among those timed here. Atoms count as bonded within 1.22 times the sum of their covalent radii plus 0.1 Å, and hollows of different stacking aren't told apart.", "search": "The learned potential PET-MAD began 18 scans and 40 guesses with the bonds half made, and refined the lowest, which it also tried at 24 other places. Another learned potential climbed from 32 copies of the lowest tops. DFT tried 2 of the lowest paths, and a lower one may exist. Moves between sites and conformers are taken to be faster than the step. One calculator jumped between all these structures, which is the likely cause of any warning on its trajectory's energy.", "known_errors": ["Against 15 barriers of small molecules on Ru, Rh, Ir and NiAl, derived from measurements (three are those of functionals that match molecular beams, one of them RPBE), the mean absolute error was 0.41 eV (46% of the mean size) in rev-vdW-DF2, 0.50 (55%) in r²SCAN+rVV10, 0.35 (39%) in optB88-vdW and 0.16 (18%) in RPBE. On average rev-vdW-DF2 put the 7 from the gas 0.56 eV (77%) too low, the 5 splittings on the surface 0.29 eV (31%) too low and the 3 recombinations 0.28 eV (22%) too high. In rev-vdW-DF2, 29 differences between them of over 0.2 eV (0.87 on average) were 58% off, and 86% had the right sign. So rev-vdW-DF2 missed our pass mark (0.2 eV and 25%, with differences under 50% off and 85% right in sign). RPBE met it. Trends between faces are barely tested. No measured case had a halogen, a precursor or a large ligand, or was on Mo or a silicide.", "A random 162 steps were searched again on PET-MAD alone, about three times as hard and from another seed. In rev-vdW-DF2 its top was over 0.1 eV lower (about 14% of a typical barrier) in 24, and that much higher in 11. Only 10 of the lower ones were converged saddles that lead to the products, and those were at most 0.5 eV lower.", "As a test of the program alone, VASP made r²SCAN+rVV10 single points on the same structures for 1099 steps of smaller fragments without spin. Its barriers differed from our DFT code's by a mean 0.004 eV (0.6% of their mean size), and by at most 0.03."], "outcome": "The top is a saddle that was converged on DFT's forces, with a negative curvature along its mode. DFT relaxations from its two sides gave the structures before and after it. Those could stop at 0.05 eV/Å, so either may be a shelf and no true minimum.", "top_above_the_reactants_eV": {"rev-vdW-DF2": 2.13, "r²SCAN+rVV10": 2.15, "optB88-vdW": 2.13, "RPBE": 2.2, "range": "0.07 eV, 3% of their mean size (0.02 eV without RPBE)"}, "reaction_energy_eV": {"rev-vdW-DF2": 1.42, "r²SCAN+rVV10": 1.2, "optB88-vdW": 1.47, "RPBE": 1.56, "range": "0.36 eV, 25% of their mean size (0.27 eV without RPBE)", "signs": "agree"}, "rates": {"about": "By transition-state theory, at kT/h over the highest in free energy of the top and the two sides, with no tunnelling, diffusion or count of equivalent paths. Where two fragments meet, a constant is per site, and is to be multiplied by both coverages. The adsorbate's atoms vibrate harmonically on a rigid slab, with imaginary modes and those under 50 cm⁻¹ raised to that, which understates the entropy of what is loosely bound.", "°C": [200, 300, 400], "forward": {"rev-vdW-DF2_zero_point_change_to_the_top_eV": -0.1, "rev-vdW-DF2_prefactor_over_the_top_at_300_°C_per_s": "1.1e+13", "log10_rate_constant_per_s": {"rev-vdW-DF2": [-8.8, -4.9, -2.2], "r²SCAN+rVV10": [-8.9, -5.0, -2.3], "optB88-vdW": [-8.7, -4.8, -2.1], "RPBE": [-9.4, -5.4, -2.6], "range": [0.7, 0.6, 0.5], "range_without_RPBE": [0.2, 0.2, 0.2]}}, "backward": {"rev-vdW-DF2_zero_point_change_to_the_top_eV": 0.01, "rev-vdW-DF2_prefactor_over_the_top_at_300_°C_per_s": "1.1e+13", "log10_rate_constant_per_s": {"rev-vdW-DF2": [5.2, 6.6, 7.6], "r²SCAN+rVV10": [2.8, 4.6, 5.9], "optB88-vdW": [5.8, 7.1, 8.0], "RPBE": [6.1, 7.3, 8.2], "range": [3.3, 2.7, 2.3], "range_without_RPBE": [3.0, 2.5, 2.1]}}}, "in_rev-vdW-DF2": {"apart": {"CH3N*": "N to 3 Cu", "CH3*": "C to 3 Cu", "N*": "N to 3 Cu"}, "along_the_path": {"before": {"eV_against_the_top_on_the_structures_mesh": -2.11, "parting_C1–N5_Å": 1.46, "bonded": "N to 3 Cu"}, "top": {"eV_against_the_top_on_the_structures_mesh": 0.0, "parting_C1–N5_Å": 2.21, "bonded": "C to 1 Cu; N to 3 Cu"}, "after": {"eV_against_the_top_on_the_structures_mesh": -0.6, "parting_C1–N5_Å": 3.81, "bonded": "C to 2 Cu; N to 3 Cu"}}, "at_the_top": {"bonds_to_the_slab_Å": {"C1–Cu(s)": [2.1], "N5–Cu(s)": [1.85, 1.85, 1.86]}, "own_bonds_Å": {"C1–H2": 1.09, "C1–H3": 1.1, "C1–H4": 1.09}, "bader_charge_e": -0.82, "bader_charges_e": {"C1": -0.11, "H2": 0.05, "H3": 0.03, "H4": 0.05, "N5": -0.84}, "work_function_eV": {"clean": 5.02, "with_it": 4.82}, "d_band_centre_of_the_bonded_atoms_when_clean_eV": -2.44, "largest_move_of_a_slab_atom_Å": 0.32, "wavenumbers_cm-1": "280i 80 115 318 338 436 474 667 752 1080 1363 1382 2928 3074 3141", "structure_Å": "C1 0.00 0.00 2.41; H2 -0.16 -0.99 2.83; H3 -0.93 0.59 2.37; H4 0.82 0.55 2.87; N5 1.55 -0.89 1.12; Cu(s) 0.09 -0.05 0.31; Cu(s) 1.39 -2.40 0.05; Cu(s) 2.78 0.00 0.05"}}, "run_times": ["a search for a fragment's poses with the learned potential PET-MAD (69 atoms): 238 s on 16 vCPUs (Intel Xeon).", "a search for a step's saddles with the learned potential PET-MAD (69 atoms): 834 s on 16 vCPUs (AMD EPYC).", "rev-vdW-DF2 search for a saddle and its ends in our DFT code, with the learned potential PET-MAD choosing the steps (69 atoms): 1,607 s on 16 vCPUs (Intel Xeon).", "rev-vdW-DF2 relaxation of a slab in our DFT code (64 atoms): 33 s on 16 vCPUs (AMD EPYC).", "rev-vdW-DF2 single point on a slab in our DFT code, with a search for lower electronic states, 3 runs (64 to 69 atoms): 61 to 394 s each on 16 vCPUs (AMD EPYC, Intel Xeon).", "r²SCAN+rVV10 single point on a slab in our DFT code, with a search for lower electronic states, 2 runs (64 to 69 atoms): 120 to 156 s each on 16 vCPUs (AMD EPYC).", "optB88-vdW single point on a slab in our DFT code, with a search for lower electronic states, 2 runs (64 to 69 atoms): 51 to 161 s each on 16 vCPUs (AMD EPYC, Intel Xeon).", "RPBE single point on a slab in our DFT code, with a search for lower electronic states, 2 runs (64 to 69 atoms): 42 to 60 s each on 16 vCPUs (AMD EPYC).", "searches for saddles and their ends with a learned potential, and not DFT (69 atoms): 16 s on one shared H100.", "rev-vdW-DF2 force constants of an adsorbate by finite differences in our DFT code (69 atoms): 768 s on 16 vCPUs (AMD EPYC)."]}